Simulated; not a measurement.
{"formula": "BaAg2RuBr8", "space_group": "P-1", "property": "refractive index and optical absorption", "method": {"name": "r²SCAN+rVV10 by independent particles, moved to HSE06's gap, without excitons, local fields, phonons or spin–orbit coupling", "program": "dft", "known_error": "We have no test on magnets, and in our tests on 54 other crystals with direct gaps over 1.2 eV, it missed the refractive index measured below the gap by 3% on average."}, "notes": ["The onsets share the error of HSE06's gap. In our one test on a magnet of a 4d or 5d metal HSE06's gap was about 2 eV wider than the measured one, and in 44 magnetic insulators of 3d metals it missed by 0.7 eV on average.", "The remaining notes are on the crystal's structure and ground state.", "Without a U, the gap in r²SCAN+rVV10 of a compound with moments on an open d shell can be several times too narrow.", "r²SCAN+rVV10 can choose the wrong magnetic order, or give one to a crystal that really has none."], "caution": "Some of these results are doubtful; see the notes after them.", "structure": {"cell": {"a": 6.189, "b": 6.655, "c": 8.868, "alpha": 90.14, "beta": 90.72, "gamma": 110.45}, "sites": [["Ag", "2i", 0.0106, 0.5099, 0.234], ["Ba", "1a", 0, 0, 0], ["Ru", "1b", 0, 0, 0.5], ["Br", "2i", 0.2264, 0.7637, 0.4972], ["Br", "2i", 0.2588, 0.2351, 0.306], ["Br", "2i", 0.2637, 0.2313, 0.6994], ["Br", "2i", 0.3031, 0.6928, 0.9937]], "relaxed_in": "r²SCAN+rVV10", "starting_structure": "a calculated one from the Alexandria database"}, "values": {"refractive_index_at_long_wavelengths": 2.64, "electronic_permittivity": 6.95, "refractive_index_at_589_nm": 2.07, "refractive_index_at_589_nm_by_polarisation": {"at 30° from b": 1.79, "at 32° from c": 2.11, "at 60° from a": 2.3}, "birefringence_at_long_wavelengths": 0.379, "birefringence_at_589_nm": 0.513, "abbe_number": null, "onset_of_direct_absorption_at_1_per_μm_eV": 1.14, "onset_above_band_gap_eV": 0.13, "onset_of_direct_absorption_at_10_per_μm_eV": 1.24, "direct_absorption_at_589_nm_per_μm": 9.2, "efficiency_of_an_ideal_solar_cell_0.5_μm_thick_by_direct_absorption_percent": 28.1}, "ground_state": {"method": "r²SCAN+rVV10", "program": "dft", "energy_above_hull_meV_per_atom": 43, "magnetic_order": "antiferromagnetic"}, "notes_on_the_results": {"notes": ["Every transition is moved up by 0.81 eV, which makes the least direct gap 1.14 eV, as in HSE06. The band gap in HSE06 is 1.01 eV, and without phonons nothing is absorbed between the two.", "The transition across r²SCAN+rVV10's least direct gap is weak: its Kane energy 2|p|²/m is 0.03 eV, as a mean over polarisations. No transition at that point up to 3.0 eV higher has a mean Kane energy of 1 eV. But absorption is strong just above that gap, so the transition across the least direct gap doesn't describe the edge.", "The polarisations' onsets lie close together: their spread, from where one reaches 1 per μm to where all do, is 0.03 eV.", "Up to 8 eV, the mean ε₂, smoothed by 0.1 eV, has peaks of 8.1 at 1.4 eV, 3.5 at 4.7 eV and 4.1 at 6.7 eV.", "Light of 589 nm lies above the direct gap, so the index there is the real part of a complex one, which we haven't tested and which can change fast with the wavelength. The mean index rises by 0.3426 from 656 to 486 nm, for an Abbe number of 3.1, which doesn't count, since the crystal absorbs at or near those wavelengths.", "Sunlight (AM1.5G) offers 47.7 mA/cm² above the band gap of 1.01 eV, of which a film 500 nm thick on a mirror, with no reflection at its front, absorbs 42.6 by direct transitions. With only the radiative loss of a perfect absorber with that gap, a film's efficiency would be 28.1%. That is as uncertain as the absorption near the edge.", "The shift exceeds the gap that it corrects, so the strength of the absorption near the edge is uncertain. Where that absorption is strong, the index is uncertain too, even at long wavelengths. In a magnet one shift for all transitions is crude, and those within an ion's own shell, which colour many such crystals, are missing. Local fields would lower the index and the absorption most for light polarised perpendicular to its layers. In our tests on four layered semiconductors, that index less the one within the layers was 0.2 to 0.6 too high, so a large birefringence may be half the real one, and a small one many times too small or of the wrong sign.", "The remaining notes are on the crystal's structure and ground state.", "The ground state leaves out spin–orbit coupling, which is strong on Ru, and can change or remove the moments, and with them the order and any gap."]}, "run_times": {"this_property": ["HSE06 single point with band energies (24 atoms, 12 k-points, bands at 9 k-points, spin-polarised): 2.1 min on 32 vCPUs (Intel Xeon).", "r²SCAN+rVV10 single point with independent-particle optics (24 atoms, 60 k-points, 261 bands, k·p interpolation between the k-points, spin-polarised): 2.9 min on 16 vCPUs (AMD EPYC).", "r²SCAN+rVV10 single point with independent-particle optics (24 atoms, 60 k-points, 1 k-point for the optics, 51 empty bands, spin-polarised): 3.1 min on 16 vCPUs (Intel Xeon).", "Together these used 2.7 vCPU-hours."]}}